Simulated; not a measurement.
{"formula": "Sc4TiN5", "space_group": "I4/mmm", "property": "surface energy and work function", "of": {"face": "(1 0 1)", "terminations": ["half a plane of Sc, with N at 0.32 Å, Sc at 0.63 Å, N at 0.93 Å, Sc at 1.24 Å, N at 1.56 Å and Sc at 1.87 Å beneath it as cut", "half a plane of Sc, with N at 0.32 Å and Ti at 0.62 Å beneath it as cut"]}, "method": {"name": "r²SCAN on a slab", "program": "dft", "known_error": "In our r²SCAN tests, work functions were 0.2 eV too low on average and up to 0.7 (37 faces of 16 crystals), and five elements' mean surface energies within 21% of measurement; compounds' are untested."}, "notes": ["The surface stress is rough: in our test on one face of a metal, it went from 0.8 to 1.9 N/m with the mesh and the thickness.", "The cut leaves half of one plane on each side, and a face that ends in a whole plane can have very different values.", "The cut breaks 31.3 Sc–Sc (3.14 to 3.16 Å), 25.6 Sc–N (2.22 to 2.31 Å), 11.4 Sc–Ti (3.10 Å), 5.7 Ti–N (2.22 Å) and 2.8 Ti–Ti (3.14 Å) bonds per nm², for the two new faces together.", "The slab's two sides differ, so its energy and stress are their means, and any pair of numbers is in the order of the terminations.", "The slab is bare and stoichiometric. A learned potential (PET-OMat) chose its cut and starting positions, from which r²SCAN relaxed it, with its middle held. A reconstruction may have been missed, and no other thickness was tried."], "values": {"mean_surface_energy_J_per_m2": 2.96, "work_function_eV": [2.91, 3.36], "mean_tensile_surface_stress_averaged_over_directions_N_per_m": -0.5, "outer_atoms_move_out_from_slab_middle_A": [{"Sc": -0.11}, {"Sc": -0.1}]}, "structure": {"cell": {"a": 3.143, "c": 22.159}, "sites": [["Sc", "4e", 0, 0, 0.1994], ["Sc", "4e", 0, 0, 0.4021], ["Ti", "2a", 0, 0, 0], ["N", "2b", 0, 0, 0.5], ["N", "4e", 0, 0, 0.0952], ["N", "4e", 0, 0, 0.3009]], "relaxed_in": "r²SCAN", "starting_structure": "a calculated one from the Alexandria database", "slab": {"atoms": 80, "thickness_A": 12.4, "surface_cell": {"a": 6.29, "b": 11.3, "gamma": 98.0}}}, "ground_state": {"method": "r²SCAN", "program": "dft", "energy_above_hull_meV_per_atom": 15, "magnetic_order": "none"}, "notes_on_the_results": {"notes": ["Another cut of this face gives 3.04 J/m², as the mean of its two sides.", "Another cut of this face gives 2.96 J/m², as the mean of its two sides.", "Another cut of this face gives 3.03 J/m²."]}, "run_times": {"this_property": ["The learned potential PET-OMat, first guess at the structure, which DFT may not use (10 atoms): 10 s on 4 vCPUs (AMD EPYC).", "The learned potential PET-OMat, screening and relaxations of candidate slabs, 3 runs (at most 112 atoms): from 34 s (1 face) to 2.5 min (14 faces) on 16 vCPUs, summing to 4.2 min.", "r²SCAN relaxation in a fixed cell (10 atoms, 144 k-points, cell with vacuum, 5 steps): 9 s on 4 vCPUs (AMD EPYC 9R45).", "r²SCAN single point, 3 runs (10 atoms): from 21 s (324 k-points, cell with vacuum) to 76 s (1,944 k-points) on 4 vCPUs, summing to 2.7 min.", "r²SCAN relaxation in a fixed cell, 5 runs (cell with vacuum): from 38 s (50 atoms, 36 k-points, 6 steps) to 6.9 min (80 atoms, 24 k-points, 7 steps) on 16 vCPUs, summing to 19 min.", "r²SCAN single point (50 atoms, 65 k-points, cell with vacuum): 2.7 min on 4 vCPUs (Intel Xeon 6975P-C).", "r²SCAN single point, 7 runs: from 34 s (10 atoms, 1,890 k-points) to 7.7 min (80 atoms, 45 k-points, cell with vacuum) on 16 vCPUs, summing to 21 min.", "Together these used 12 vCPU-hours.", "These runs were for 6 cuts of its faces together."]}}